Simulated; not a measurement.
{"formula": "Co4GaGe3", "space_group": "R3", "property": "surface energy and work function", "of": {"face": "(1 0 -1 1)", "terminations": ["CoGe, with Ge at 0.89 Å beneath it as cut", "Co, with Ga at 0.10 Å beneath it as cut"]}, "method": {"name": "r²SCAN on a slab", "program": "dft", "known_error": "In our r²SCAN tests on four faces of Fe and Ni, work functions were 0.25 to 1.0 eV too low, and Fe's mean surface energy matched measurement; other magnets' are untested."}, "notes": ["The slab was started in the crystal's magnetic order, and no other was tried at the face.", "The surface stress is rough: in our test on one face of a metal, it went from 0.8 to 1.9 N/m with the mesh and the thickness.", "The moments are sizes, for each element's outermost atoms, however deep those lie. Each is within a sphere whose radius is about 0.4 of its atom's shortest bond, so a change in that bond at the face changes the value by that alone.", "The cut breaks 18.8 Co–Co (2.79 to 2.86 Å), 18.8 Co–Ge (2.35 to 2.58 Å), 14.1 Ga–Ge (2.84 Å) and 9.4 Co–Ga (2.41 to 2.58 Å) bonds per nm², for the two new faces together.", "The slab's two sides differ, so its energy and stress are their means, and any pair of numbers is in the order of the terminations.", "The slab is bare and stoichiometric. A learned potential (PET-OMat) chose its cut and starting positions, from which r²SCAN relaxed it, with its middle held. A reconstruction may have been missed, and no other thickness was tried.", "The remaining notes are on the crystal's structure and ground state.", "r²SCAN puts the magnetic metals Cr, Fe and Co too low in energy beside many of their compounds, so one that has been made can seem unstable, most of all where that element is among its competing phases.", "r²SCAN can give a metal moments that are too large, or that the real one lacks, and can choose the wrong order."], "structure": {"cell": {"a": 6.487, "c": 8.068}, "sites": [["Co", "3a", 0, 0, 0], ["Co", "9b", 0.0124, 0.2566, 0.4792], ["Ga", "3a", 0, 0, 0.7016], ["Ge", "9b", 0.1021, 0.713, 0.913]], "relaxed_in": "r²SCAN", "starting_structure": "a calculated one from the Materials Project", "slab": {"atoms": 24, "thickness_A": 13.8, "surface_cell": {"a": 4.61, "b": 4.61, "gamma": 90.6}}}, "values": {"mean_surface_energy_J_per_m2": 1.44, "work_function_eV": [4.57, 4.44], "mean_tensile_surface_stress_averaged_over_directions_N_per_m": 3.2, "outer_atoms_move_out_from_slab_middle_A": [{"Co": -0.19, "Ge": 0.1}, {"Co": -0.3}], "moment_within_spheres_of_topmost_atoms_μB": [{"Co": 1.24}, {"Co": 1.26}], "their_moment_within_spheres_in_the_crystal_μB": [{"Co": 0.83}, {"Co": 0.89}]}, "ground_state": {"method": "r²SCAN", "program": "dft", "energy_above_hull_meV_per_atom": 39, "magnetic_order": "ferromagnetic"}, "notes_on_the_results": {"notes": ["Another cut of this face gives 1.41 J/m², as the mean of its two sides."]}, "run_times": {"this_property": ["The learned potential PET-OMat, first guess at the structure, which DFT may not use (8 atoms): 10 s on 4 vCPUs (Intel Xeon).", "The learned potential PET-OMat, screening and relaxations of candidate slabs, 3 runs (at most 96 atoms): from 60 s (1 face) to 4.7 min (13 faces) on 16 vCPUs (AMD EPYC), summing to 7.0 min.", "r²SCAN relaxation in a fixed cell, 4 runs (spin-polarised, cell with vacuum): from 2.6 min (32 atoms, 48 k-points, 6 steps) to 6.4 min (24 atoms, 64 k-points, 9 steps) on 16 vCPUs (AMD EPYC), summing to 16 min.", "r²SCAN single point, 7 runs (spin-polarised): from 2.1 min (8 atoms, 2,160 k-points) to 4.5 min (32 atoms, 108 k-points, cell with vacuum) on 16 vCPUs (AMD EPYC), summing to 22 min.", "Together these used 12 vCPU-hours.", "These runs were for 4 cuts of its faces together."]}}